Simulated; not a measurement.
{"formula": "Ho7Au2Te2", "space_group": "C2/m", "property": "plasma frequency and Fermi velocity", "method": {"name": "r²SCAN", "program": "Our DFT code and BoltzTraP2 26.3.1", "known_error": "In our tests on 28 metals, its plasma frequencies missed the measured ones by 13% in the median and were mostly too high, most of all in the magnets Fe and FeSn, at 1.7 and 2.6 times the measured."}, "notes": ["BoltzTraP2 interpolated the bands from 787 irreducible k-points. The sums over the Fermi surface are at 300 K, without spin–orbit coupling. The plasma frequency is Drude's, unscreened. All electrons are taken to have one mean free path λ, which isn't calculated. Correlations that make electrons heavier are left out.", "These are the figures of the magnetic order that is given, and can change much with that order.", "The remaining notes are on the crystal's structure and ground state.", "Ho is calculated as trivalent, with its 4f electrons held in the core, so their moment and levels are left out. Its PAW file is pslibrary's, regenerated with an added f projector that was set by agreement with VASP.", "The ground state's values with spin–orbit coupling are our DFT code's without it, plus the changes that VASP finds in r²SCAN, since our DFT code can't add it with our PAW files that hold 4f electrons in the core.", "r²SCAN can give a metal moments that are too large, or that the real one lacks, and can choose the wrong order."], "caution": "The crystal's structure or ground state is in some doubt; see the notes after the results.", "values": {"plasma_frequency_eV": 2.17, "rms_fermi_velocity_1e5_m_per_s": 2.97, "resistivity_times_mean_free_path_1e-16_ohm_m2": 33.8, "lowest_plasma_frequency_eV": 0.81, "highest_plasma_frequency_eV": 3.47, "resistivity_times_mean_free_path_along_best_axis_1e-16_ohm_m2": 14.2, "resistivity_times_mean_free_path_along_worst_axis_1e-16_ohm_m2": 179, "spin_polarisation_of_current_percent": -5}, "structure": {"cell": {"a": 18.055, "b": 4.002, "c": 17.096, "beta": 104.32}, "sites": [["Ho", "2a", 0, 0, 0], ["Ho", "2d", 0, 0.5, 0.5], ["Ho", "4i", 0.0004, 0, 0.3328], ["Ho", "4i", 0.1745, 0, 0.5288], ["Ho", "4i", 0.1899, 0, 0.3203], ["Ho", "4i", 0.2211, 0, 0.8068], ["Ho", "4i", 0.3378, 0, 0.0175], ["Ho", "4i", 0.4266, 0, 0.8293], ["Au", "4i", 0.1693, 0, 0.1126], ["Au", "4i", 0.3838, 0, 0.602], ["Te", "4i", 0.0665, 0, 0.8511], ["Te", "4i", 0.3653, 0, 0.3386]], "relaxed_in": "r²SCAN", "starting_structure": "a measured one from the Crystallography Open Database"}, "ground_state": {"method": "r²SCAN", "program": "our DFT code", "energy_above_hull_meV_per_atom": 0, "magnetic_order_without_4f_moments": "ferromagnetic", "kind_of_order_is_decided_in_this_method": false}, "notes_on_the_results": {"notes": ["The plasma frequency is 3.47 eV along b, 1.21 at 2° from a and 0.81 at 2° from the normal to the ab plane, with a root mean square of 2.17.", "The resistivity times λ is 14.2 × 10⁻¹⁶ Ω m² along b, 77.8 at 3° from a and 179 at 3° from the normal to the ab plane, with a harmonic mean of 33.8.", "The mean plasma frequency is 1.50 eV for the majority spin and 1.58 eV for the minority spin, which add in squares. In these sums the two spins have 0.31 and 0.25 states per eV and atom, with root-mean-square velocities of 2.75 and 3.21 × 10⁵ m/s. With one relaxation time, the current's spin polarisation is 5%, in favour of the minority spin.", "The remaining notes are on the crystal's structure and ground state.", "The magnetic order is undecided, since the lowest states are too close to rank with confidence."]}, "run_times": {"this_property": ["Our DFT code, r²SCAN single point with band energies, 8 runs (22 atoms, 192 k-points, spin-polarised): from 2.6 min (bands at 43 k-points) to 4.5 min (bands at 320 k-points) on 16 vCPUs (AMD EPYC), summing to 30 min.", "BoltzTraP2, band interpolation and Boltzmann transport, 4 runs (22 atoms, 28 bands): from 3 s (43 irreducible k-points) to 6 s (787 irreducible k-points) on 4 vCPUs (Intel Xeon), summing to 16 s.", "Together these used 8.1 vCPU-hours."]}}